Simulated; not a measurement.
{"formula": "BaPt(SO4)2", "space_group": "C2/m", "property": "lattice thermal conductivity", "of": {"temperature_K": 600}, "method": {"name": "the phonons' Boltzmann equation with three-phonon, four-phonon and isotope scattering, and wave-like tunnelling between branches, on forces from r²SCAN", "program": "The DFT code, phono3py 4.13 and FourPhonon 1.3, with our own scripts for the force constants", "known_error": "In our tests near 300 K, some in PBEsol, crystals that were too anharmonic for this method or had imaginary modes came out at 0.3 to 4 times the measured value."}, "notes": ["The crystal is taken as perfectly ordered, and any mixing of its elements on one kind of site, as in a solid solution, would usually lower the conductivity, and greatly if their masses differ widely.", "An element's sites are numbered in the order in which the structure lists them.", "Wavevectors q are in the reciprocal axes of the conventional cell.", "The values leave out spin–orbit coupling.", "The remaining notes are on the crystal's structure and ground state.", "In our tests on compounds of Rh, Ir, Pd, Pt or Au with oxygen or a halogen, the gap in r²SCAN was typically 30 to 50% narrower than HSE06's, which may itself be too wide."], "caution": "Some of these results are doubtful; see the notes after them.", "structure": {"cell": {"a": 10.57, "b": 5.048, "c": 8.212, "beta": 119.53}, "sites": [["Ba", "2a", 0, 0, 0], ["Pt", "2c", 0, 0, 0.5], ["S", "4i", 0.406, 0, 0.23], ["O", "4i", 0.2853, 0, 0.2657], ["O", "4i", 0.3672, 0, 0.032], ["O", "8j", 0.0027, 0.2592, 0.3145]], "relaxed_in": "r²SCAN", "starting_structure": "a calculated one from the Alexandria database"}, "values": {"conductivity_W_per_m_K": null}, "ground_state": {"method": "r²SCAN", "program": "dft", "energy_above_hull_meV_per_atom": 30, "magnetic_order": "none"}, "notes_on_the_results": {"notes": ["The conductivity isn't settled, since at 600 K the calculated widths of its phonons are on average 27.6% of their frequencies, counting none as over 100%, and we trust this perturbation theory only up to 8%. Without four-phonon scattering, whose calculated rates are unsure once they are so high, the mean width would be 9.4%. The fitted force constants give no imaginary phonon.", "The solution itself came to 0.85 W/(m K), as a mean over directions. That and the figures below may be far off, and count as no values. In our tests, crystals that were too anharmonic mostly came out at 0.4 to 0.9 times their measured conductivities, but CuI at 4 times. The force constants were fitted to the forces in 118 randomly displaced supercells, with Born charges found by perturbation theory with r²SCAN.", "By direction, the solution came to 0.74 W/(m K) along a, 1.04 along b and 0.81 along c, and its principal values are 0.68, 0.82 and 1.04. The lowest lies 11° from the normal to b and c.", "The heat capacity is 2.25 MJ/(m³ K). In displacements as large as classical thermal motion's, the cubic forces are 19% of the harmonic ones. The strongest bonds set that figure, which says little of a loosely held atom. Over all the modes, most of which carry little heat, the phonons' widths are on average 27.6% of their frequencies, and would be 9.4% without four-phonon scattering. Four-phonon collisions make 53% of the scattering of those that carry the heat.", "Half of the heat is carried by phonons below 47 cm⁻¹, and nine tenths below 953, in a spectrum that reaches 1300 and whose widest gap runs from 700 to 928. Half is carried by free paths of over 0.70 nm, in modes that hold 2.2% of the heat capacity. Half is carried by phonons that are faster than 2.3 km/s, and half by those that live longer than 0.34 ps. These medians follow whichever modes still carry the heat, so more scattering can raise them.", "By frequency, in steps of 200 cm⁻¹ from zero, the shares of the heat are 78, 7, 3, 2, 2 and 7%, with 1% above 1200. By branch, counted from the lowest at each wavevector, the first 6 carry 22, 18, 17, 2, 3 and 2%, and the other 30 together 36%.", "These are the 8 modes with the largest shares of the heat on this mesh of 770 wavevectors, each with its number of equivalent wavevectors, its frequency, speed and lifetime, and their joint share: branch 3 at q = (0, 1/11, 0), ×2, 35 cm⁻¹, 5.6 km/s, 2.2 ps, 3.0%; branch 1 at q = (1/5, 0, −1/7), ×2, 10 cm⁻¹, 2.6 km/s, 7.4 ps, 2.5%; branch 3 at q = (1/5, 1/11, −1/7), ×4, 40 cm⁻¹, 5.0 km/s, 0.97 ps, 1.9%; branch 1 at q = (1/5, 1/11, −1/7), ×4, 11 cm⁻¹, 2.5 km/s, 3.4 ps, 1.6%; branch 3 at q = (1/5, 0, −1/7), ×2, 20 cm⁻¹, 3.3 km/s, 2.9 ps, 1.5%; branch 2 at q = (1/5, 1/11, −1/7), ×4, 21 cm⁻¹, 2.5 km/s, 3.0 ps, 1.5%; branch 3 at q = (1/5, 0, 0), ×2, 21 cm⁻¹, 2.8 km/s, 3.9 ps, 1.5%; branch 1 at q = (0, 0, 1/7), ×2, 9 cm⁻¹, 2.2 km/s, 6.5 ps, 1.4%. The modes nearest Γ also stand for the longer waves that the mesh misses, so their shares, and those of the lowest frequencies, depend on the mesh. The four-phonon rates are sampled at random, so the lifetime and share of a mode that is scattered mostly that way can be far off.", "It would be 64% higher without four-phonon scattering, the same with one isotope of each element, and the same by relaxation times, which treat every collision as resisting the flow. Tunnelling between modes gives 74% of it, or 0.62 W/(m K), which is left out of the shares of the heat above. Our own correction for the longest sound waves, which phono3py's mesh samples poorly, gives 3% of the conductivity. In grains of 100 nm, whose walls scatter every phonon, it is 0.84 W/(m K), or 99% as much. That includes 0.62 W/(m K) of tunnelling, which was calculated again with the walls' scattering added to the modes' widths. Of the heat in those grains, tunnelling aside, half is carried below 51 cm⁻¹ and nine tenths below 974, and the lowest three branches carry 55%. With tunnelling, the conductivity within such a grain is 0.73 W/(m K) along a, 1.03 along b and 0.81 along c. Tunnelling isn't calculated again for the mean values without four-phonon scattering and with one isotope of each element, but is held at 0.62 W/(m K).", "By the fitted force constants, the lowest optical mode at Γ is 66 cm⁻¹, with 100% of its kinetic energy on O (84% on O3 and 12% on O2); and the lowest mode of the waves that double the cell, at the zone-boundary point q = (1, 0, 0), is 17 cm⁻¹, moving the atoms mostly along c, with 42% of its kinetic energy on Pt, 27% on Ba, 21% on O (13% on O3) and 10% on S. Under 40 cm⁻¹ the fit can be off by tens of cm⁻¹, and can hide a weak instability. A mode can be low because its atoms are heavy, so these shares needn't show which atom is held most loosely.", "At 600 K its phonons are strongly damped. Heat then also shifts their frequencies, which is left out, and can change the value by a third or more. The widths and the four-phonon share may be too high, and the conductivity too low, since the crystal has stiff bonds, with phonons up to 1300 cm⁻¹, and where such bonds swing, as in a molecular ion, this method can overstate four-phonon scattering.", "In its harmonic spectrum, by frozen waves, a mode at Γ or on the zone's boundary is too soft, beside the calculation's noise, to be sure of its frequency or that it's real."]}, "run_times": {"this_property": ["Drawing of randomly displaced supercells: 1 s on 4 vCPUs (AMD EPYC).", "r²SCAN single point, 70 runs: from 10 s (36 atoms, 6 k-points) to 31 s (36 atoms, 12 k-points) on 4 vCPUs (AMD EPYC), summing to 22 min.", "r²SCAN single point, 52 runs: from 8 s (60 atoms, 6 k-points) to 13 s (60 atoms, 2×2×2 k-mesh) on 16 vCPUs (AMD EPYC), summing to 8.2 min.", "r²SCAN DFPT permittivity and Born charges with their ground state (12 atoms, 72 k-points, further k-points of its own for the field's response): 22 s on 16 vCPUs (AMD EPYC).", "phono3py and FourPhonon, phonon Boltzmann transport with three-phonon scattering and randomly sampled four-phonon processes, after a fit of force constants to given forces (12 atoms, 770 three-phonon q-points): 6.5 min on 16 vCPUs (AMD EPYC).", "Together these used 5.5 vCPU-hours."]}}